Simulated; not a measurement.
{"step": "Al(CH3CH(CH2)CH3)2F* → Al(CH3CH(CH2)CH3)F* + CH3CH(CH2)CH3*", "abbreviations": {"CH3CH(CH2)CH3": "isobutyl, C4H9"}, "face": "Ni₂Al₃(10-11)", "about": "Part of a network of reactions for the thermal atomic layer deposition of Ni2Al3 on itself. The slab was cut from the crystal at rev-vdW-DF2's lattice (a = 4.023, c = 4.895 Å), and is 8.5 Å thick, with its lowest 56% of atoms held and Al outermost. In rev-vdW-DF2 it had the lowest surface energy of 27 endings of 9 low-index faces that aren't polar, each in its smallest cell, at chemical potentials midway between those of the film's equilibria with its two neighbouring solids. In rev-vdW-DF2's tests of this slab with Cl, CO and an adatom, a finer k-mesh than the energies' moved an energy of adsorption by up to 0.01 eV (0.9%), a wider cell (where the site was the same) by 0.01 eV (0.9%), and more held layers by 0.04 eV (2.9%), where the percentages are of those energies' mean size.", "method": "Plane-wave PAW DFT in our DFT code. rev-vdW-DF2 made the structures and vibrations, from starts that learned potentials proposed, and r²SCAN+rVV10, optB88-vdW and RPBE are single points on those structures. optB88-vdW is close kin to rev-vdW-DF2, so their agreement shows little, and RPBE has no dispersion, so it binds large fragments too weakly. A star marks what is adsorbed. Each fragment is alone in its cell on a clean face, where a film that grows is crowded and rough. Energies are electronic, with no zero-point energy unless they say so. The slab is Al96Ni48, with its lowest 80 atoms held, in a cell of 1.93 nm² by 30 Å, with a dipole correction. Its k-mesh is 2×2 shifted for structures and 3×3 for energies, which are extrapolated from a Gaussian smearing of 0.2 eV. Each energy had a search for lower electronic states. rev-vdW-DF2's also tested for a magnet, and the other methods have spin only where it found one. Wavenumbers are with the slab held still, so by the reduced mass the stretch of a bond to one of its atoms is too low, by up to about half where that atom is much the lighter. Reactants and products are each at their lowest found, and apart, from runs that aren't among those timed here. Free molecules and solids were relaxed in rev-vdW-DF2 too, in cells and meshes of their own, and each method has one cutoff for them and the slab. Atoms count as bonded within 1.22 times the sum of their covalent radii plus 0.1 Å, and hollows of different stacking aren't told apart.", "search": "The learned potential PET-MAD began 18 scans and 40 guesses with the bonds half made, and refined the lowest, which it also tried at 24 other places. Another learned potential climbed from 32 copies of the lowest tops. DFT tried 4 of the lowest paths, and a lower one may exist. Moves between sites and conformers are taken to be faster than the step. One calculator jumped between all these structures, which is the likely cause of any warning on its trajectory's energy.", "known_errors": ["Against 15 barriers of small molecules on Ru, Rh, Ir and NiAl, derived from measurements (three are those of functionals that match molecular beams, one of them RPBE), the mean absolute error was 0.41 eV (46% of the mean size) in rev-vdW-DF2, 0.50 (55%) in r²SCAN+rVV10, 0.35 (39%) in optB88-vdW and 0.16 (18%) in RPBE. On average rev-vdW-DF2 put the 7 from the gas 0.56 eV (77%) too low, the 5 splittings on the surface 0.29 eV (31%) too low and the 3 recombinations 0.28 eV (22%) too high. In rev-vdW-DF2, 29 differences between them of over 0.2 eV (0.87 on average) were 58% off, and 86% had the right sign. So rev-vdW-DF2 missed our pass mark (0.2 eV and 25%, with differences under 50% off and 85% right in sign). RPBE met it. Trends between faces are barely tested. No measured case had a halogen, a precursor or a large ligand, or was on Mo or a silicide.", "In all 26 whole reactions that were checked against tabulated enthalpies (of metal halides, carbonyls and RuO₄), all four methods put the way from the gaseous precursor to the film too far uphill, by a mean 1.6 to 1.9 eV a molecule (47% to 57% of the mean size). Their spread doesn't show this error, and how it's shared among the steps is unknown.", "A random 162 steps were searched again on PET-MAD alone, about three times as hard and from another seed. In rev-vdW-DF2 its top was over 0.1 eV lower (about 14% of a typical barrier) in 24, and that much higher in 11. Only 10 of the lower ones were converged saddles that lead to the products, and those were at most 0.5 eV lower.", "As a test of the program alone, VASP made r²SCAN+rVV10 single points on the same structures for 1099 steps of smaller fragments without spin. Its barriers differed from our DFT code's by a mean 0.004 eV (0.6% of their mean size), and by at most 0.03."], "outcome": "The top is a saddle that was converged on DFT's forces, with a negative curvature along its mode. DFT relaxations from its two sides gave the structures before and after it. Those could stop at 0.05 eV/Å, so either may be a shelf and no true minimum.", "top_above_the_reactants_eV": {"rev-vdW-DF2": 0.49, "r²SCAN+rVV10": 0.43, "optB88-vdW": 0.55, "RPBE": 0.46, "range": "0.12 eV, 25% of their mean size (0.12 eV without RPBE)"}, "top_above_the_free_molecule_eV": {"rev-vdW-DF2": -1.66, "r²SCAN+rVV10": -1.86, "optB88-vdW": -1.77, "RPBE": -0.38, "range": "1.48 eV, 104% of their mean size (0.20 eV without RPBE)", "signs": "agree"}, "reaction_energy_eV": {"rev-vdW-DF2": -0.18, "r²SCAN+rVV10": -0.26, "optB88-vdW": -0.12, "RPBE": -0.32, "range": "0.20 eV, 91% of their mean size (0.14 eV without RPBE)", "signs": "agree"}, "rates": {"about": "By transition-state theory, at kT/h over the highest in free energy of the top and the two sides, with no tunnelling, diffusion or count of equivalent paths. Where two fragments meet, a constant is per site, and is to be multiplied by both coverages. The adsorbate's atoms vibrate harmonically on a rigid slab, with imaginary modes and those under 50 cm⁻¹ raised to that, which understates the entropy of what is loosely bound.", "°C": [200, 300, 400], "forward": {"rev-vdW-DF2_zero_point_change_to_the_top_eV": 0.03, "rev-vdW-DF2_prefactor_over_the_top_at_300_°C_per_s": "1.3e+12", "log10_rate_constant_per_s": {"rev-vdW-DF2": [6.6, 7.6, 8.3], "r²SCAN+rVV10": [7.3, 8.1, 8.7], "optB88-vdW": [5.9, 7.0, 7.8], "RPBE": [6.9, 7.8, 8.5], "range": [1.4, 1.1, 0.9], "range_without_RPBE": [1.4, 1.1, 0.9]}}, "backward": {"rev-vdW-DF2_zero_point_change_to_the_top_eV": 0.03, "rev-vdW-DF2_prefactor_over_the_top_at_300_°C_per_s": "5.0e+11", "log10_rate_constant_per_s": {"rev-vdW-DF2": [4.3, 5.6, 6.5], "r²SCAN+rVV10": [4.1, 5.4, 6.3], "optB88-vdW": [4.3, 5.6, 6.5], "RPBE": [3.1, 4.6, 5.6], "range": [1.2, 1.0, 0.9], "range_without_RPBE": [0.2, 0.2, 0.2]}}, "from_the_gas": {"about": "Of an ideal gas that is trapped at every collision, and then either leaves or takes this step, on 15 sites a nm².", "collisions_per_site_and_s_at_10_Pa": [6400.0, 5800.0, 5300.0], "log10_chance_per_collision": {"rev-vdW-DF2": [0.0, 0.0, 0.0], "r²SCAN+rVV10": [0.0, 0.0, 0.0], "optB88-vdW": [0.0, 0.0, 0.0], "RPBE": [-3.2, -3.7, -4.1], "range": [3.2, 3.7, 4.1], "range_without_RPBE": [0.0, 0.0, 0.0]}}}, "in_rev-vdW-DF2": {"apart": {"Al(CH3CH(CH2)CH3)2F*": "Al to 1 Al; F to 1 Al", "Al(CH3CH(CH2)CH3)F*": "Al to 4 Al; F to 1 Al", "CH3CH(CH2)CH3*": "C to 1 Al"}, "along_the_path": {"before": {"eV_against_the_top_on_the_structures_mesh": 0.0, "parting_Al1–C15_Å": 2.24, "bonded": "Al to 3 Al; C to 1 Al; F to 1 Al"}, "top": {"eV_against_the_top_on_the_structures_mesh": 0.0, "parting_Al1–C15_Å": 2.4, "bonded": "Al to 3 Al; C to 1 Al; F to 1 Al"}, "after": {"eV_against_the_top_on_the_structures_mesh": -0.63, "parting_Al1–C15_Å": 4.38, "bonded": "Al to 4 Al; C to 1 Al; F to 1 Al"}}, "at_the_top": {"bonds_to_the_slab_Å": {"Al1–Al(s)": [2.52, 3.01, 3.05], "C15–Al(s)": [2.15], "F28–Al(s)": [1.88]}, "own_bonds_Å": {"Al1–C2": 1.99, "C2–C5": 1.54, "C5–C7": 1.53, "C5–C11": 1.53, "Al1–C15": 2.4, "C15–C18": 1.55, "C18–C20": 1.53, "C18–C24": 1.53, "Al1–F28": 1.88}, "bader_charge_e": -1.31, "bader_charges_e": {"Al1": 1.25, "C2": -0.66, "C5": 0.09, "C7": 0.01, "C11": 0.01, "C15": -0.79, "C18": 0.08, "C20": 0.02, "C24": 0.01, "F28": -0.97}, "work_function_eV": {"clean": 3.88, "with_it": 3.69}, "largest_move_of_a_slab_atom_Å": 0.48, "wavenumbers_cm-1": "23i 32 42 53 61 81 94 102 136 150 157 179 203 214 230 234 246 270 287 337 353 365 385 407 409 472 492 518 598 656 787 802 896 903 922 940 941 944 967 1002 1011 1051 1140 1158 1159 1163 1170 1190 1290 1292 1308 1318 1343 1343 1360 1365 1387 1389 1424 1427 1432 1432 1442 1446 1450 1452 2770 2819 2869 2893 2895 2901 2902 2910 2930 2957 2964 2969 2971 2990 2993 2995 2996 3013", "structure_Å": "Al1 0.00 0.00 2.28; C2 0.59 -0.12 4.18; H3 0.18 -1.04 4.62; H4 0.10 0.72 4.72; C5 2.11 -0.07 4.43; H6 2.27 -0.13 5.53; C7 2.73 1.24 3.95; H8 3.80 1.30 4.20; H9 2.64 1.34 2.85; H10 2.22 2.11 4.40; C11 2.82 -1.28 3.81; H12 2.40 -2.23 4.17; H13 3.90 -1.27 4.04; H14 2.71 -1.26 2.71; C15 -2.33 -0.55 2.42; H16 -1.99 0.41 2.89; H17 -3.35 -0.21 2.16; C18 -2.47 -1.61 3.55; H19 -1.52 -2.15 3.67; C20 -2.83 -0.94 4.88; H21 -2.90 -1.68 5.69; H22 -3.80 -0.42 4.79; H23 -2.07 -0.19 5.17; C24 -3.54 -2.66 3.21; H25 -4.52 -2.18 3.06; H26 -3.65 -3.38 4.03; H27 -3.29 -3.22 2.30; F28 -0.14 1.84 1.94; Al(s) 0.66 -0.67 -0.06; Al(s) -2.06 -1.01 0.34; Al(s) 0.19 2.13 0.10"}}, "notes": ["Whatever has over nine atoms other than H is in a wider cell than the rest. Each energy is taken against its own cell's clean slab.", "No barrier was sought between the gas and its adsorbed state."], "run_times": ["a search for a fragment's poses with the learned potential PET-MAD (172 atoms): 1,600 s on 16 vCPUs (AMD EPYC).", "a search for a step's saddles with the learned potential PET-MAD (172 atoms): 2,179 s on 16 vCPUs (AMD EPYC).", "rev-vdW-DF2 search for a saddle and its ends in our DFT code, with the learned potential PET-MAD choosing the steps, 2 runs (172 atoms): 1,473 to 2,085 s each on 16 vCPUs (AMD EPYC, Intel Xeon).", "rev-vdW-DF2 relaxation of a slab in our DFT code (144 atoms): 128 s on 16 vCPUs (Intel Xeon).", "a run of our DFT code that needed more memory, 2 runs (144 to 172 atoms): 180 to 572 s each on 16 vCPUs (AMD EPYC, Intel Xeon).", "rev-vdW-DF2 single point on a slab in our DFT code, with a search for lower electronic states, 2 runs (144 to 172 atoms): 318 to 515 s each on 32 vCPUs (AMD EPYC).", "r²SCAN+rVV10 single point on a slab in our DFT code, with a search for lower electronic states, 2 runs (144 to 172 atoms): 300 to 364 s each on 16 vCPUs (AMD EPYC, Intel Xeon).", "optB88-vdW single point on a slab in our DFT code, with a search for lower electronic states, 2 runs (144 to 172 atoms): 148 to 301 s each on 16 vCPUs (AMD EPYC, Intel Xeon).", "RPBE single point on a slab in our DFT code, with a search for lower electronic states, 2 runs (144 to 172 atoms): 115 to 268 s each on 16 vCPUs (AMD EPYC, Intel Xeon).", "rev-vdW-DF2 single point on a slab in our DFT code, with a search for lower electronic states (144 atoms): 91 s on 16 vCPUs (Intel Xeon).", "searches for saddles and their ends with a learned potential, and not DFT (172 atoms): 35 s on one shared H100.", "rev-vdW-DF2 force constants of an adsorbate by finite differences in our DFT code, 5 runs (172 atoms): 1,306 to 2,264 s each on 16 vCPUs (AMD EPYC, Intel Xeon)."]}